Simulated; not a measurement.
{"formula": "Cd2TeSe", "space_group": "I-42d", "property": "Bader charges", "method": {"name": "r²SCAN+rVV10, with Bader's analysis of the density", "program": "our DFT code", "known_error": "In our tests on over 100 crystals, our DFT code's and VASP's mean charges of an element differed by 0.01 e in the median, and by about 0.3 e at most, in perchlorates, where our DFT code's match a calculation with all the electrons."}, "notes": ["A Bader charge is not an oxidation state: in a salt it's usually smaller, and in an alloy it also counts how the atoms share the space.", "Our own script averages the atoms' charges, and gives any maximum of the density on a bond between two like atoms of a non-metal or metalloid to those atoms.", "The values leave out spin–orbit coupling.", "The remaining notes are on the crystal's structure and ground state.", "Without spin–orbit coupling, a narrow gap in r²SCAN+rVV10 of a compound of Sb, Te, Hg or Tl can be too wide as well as too narrow.", "With spin–orbit coupling a gap in r²SCAN+rVV10 is usually too narrow, so it needn't be nearer the real one than the gap without."], "structure": {"cell": {"a": 6.308, "c": 12.609}, "sites": [["Cd", "8d", 0.2721, 0.25, 0.125], ["Te", "4a", 0, 0, 0], ["Se", "4b", 0, 0, 0.5]], "relaxed_in": "r²SCAN+rVV10", "starting_structure": "a calculated one from the Alexandria database"}, "values": {"mean_charges_e": {"Cd": 0.71, "Te": -0.61, "Se": -0.81}, "mean_basin_volumes_Å3": {"Cd": 23.3, "Te": 43.6, "Se": 35.1}}, "ground_state": {"method": "r²SCAN+rVV10", "program": "our DFT code", "energy_above_hull_meV_per_atom": 7, "magnetic_order": "none"}, "run_times": {"this_property": ["Our DFT code, r²SCAN+rVV10 single point with Bader charges (8 atoms, 147 k-points): 27 s on 4 vCPUs (AMD EPYC)."]}}